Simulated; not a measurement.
{"material": "amorphous SiO₂/largely crystalline HfO₂ with an oxide layer of 50% Mg and 50% Th", "family": "dipole layers between amorphous silica and largely crystalline hafnia", "design": {"dopant": "Th", "codopant": "Mg", "share": 50}, "added_cations_1e14_per_cm2": {"Mg": 3.63, "Th": 3.63}, "method": "Learned potentials made this structure. NEP89 quenched the two films, and PET-MAD relaxed them, and then, with every mass set to 25 u, melted the middle of the stack at 5000 K, held it at 3200 K for 4.5 ps, cooled it to 1400 K in 9 ps and then to 100 K, and relaxed it. r²SCAN at 500 eV (PAW, Γ point, dipole correction) then relaxed it for up to 12 steps, towards 0.12 eV/Å. Atoms tagged 0 stayed where the potentials put them, and those tagged 2 moved as one body. The undoped stacks' and crystalline oxides' values were calculated beforehand in the DFT code, with the same PAW files. A threshold shift is the vacuum step of a blank, which is the same stack with a layer of HfO₂, less this stack's.", "check_against_measurements": "This method missed its check: for six elements, differences between mean shifts were 0.32 V off, where 0.25 was allowed and predicting no change gives 0.44. That supports a large change's direction, and not its size. The other quantities are unchecked. No measured shift was compared for Th.", "limits": "There is no silicon channel, gate metal or fixed charge, and the layer was put at the interface by hand. The potentials have no explicit long-range electrostatics. PET-MAD's energies favour large dipoles more than r²SCAN's do, so it probably exaggerates differences between layers. The slab's free faces can set its gap. The melt's height is fixed by an assumed volume for each oxide, which the added thickness mostly repeats.", "note": "This is one small glass. Its step scatters from glass to glass by 0.6 to 1.2 V, depending on the layer, so only the mean of many is a prediction. A state's shares are as the DFT code divides it among the atoms, and another division would give other shares.", "zero_of_the_shifts": "The blank only adds HfO₂ to HfO₂, which should shift nothing, yet its vacuum step lies 0.26 ± 0.05 V from that of the stack with no layer, for an unknown cause. So the zero of these shifts is unsure by about that much, and those from the blank were mostly more negative than the measured ones.", "threshold_shift_of_all_cells_V": {"mean": -0.279, "standard_error": 0.066, "cells": 128, "mean_from_the_stack_with_no_layer": -0.014}, "r2SCAN": {"vacuum_step_hafnia_less_silica_eV": -0.361, "slab_gap_eV": 4.169, "highest_filled_state_shares": {"Si": 0.0, "O": 0.95, "Hf": 0.04, "Mg": 0.0, "Th": 0.0}, "lowest_empty_state_shares": {"Si": 0.14, "O": 0.57, "Hf": 0.02, "Mg": 0.01, "Th": 0.26}, "threshold_shift_V": -2.041, "largest_force_left_eV_per_angstrom": 0.365, "dopants": {"Mg": {"effective_coordination_number": 4.4, "oxygen_bond_angstrom": 2.026, "share_of_its_oxygens_on_Si": 0.31, "share_of_its_oxygens_on_Hf": 0.62}, "Th": {"effective_coordination_number": 6.0, "oxygen_bond_angstrom": 2.347, "share_of_its_oxygens_on_Si": 0.48, "share_of_its_oxygens_on_Hf": 0.56}}, "Si_O_Si_bridges": 41, "oxygens_on_one_Si": 14, "O_O_bonds": 0}, "structure_from_the_learned_potentials": {"cell_angstrom": [10.5, 10.5, 29.0], "elements": "Si O O O O O Si Si Si O O Si O O O O Si O Si O O Si Si O O O Si O O Si O O Si Si O Si O Si O O Si Si Si O O O O O Si O O O O O O O O O Si O O O Si O Si O Si O O O Si O Hf Hf Hf O O O O O O O O O O O O Hf Hf Hf O O Hf Hf Hf O Hf Hf O Hf Hf O O O O O Hf O O O Hf Hf O Hf O O O Hf O Hf O O O O O O O O Hf O O O O O O Hf Hf Hf O Hf O O O O O O O O Mg Th Th O O O Mg Mg O O Th Mg O O O Th", "tags": "11100010111010010101100000010100011110001100100101010010101101101001010122221122211221111112112221212121112211112111221221111222221221212221112211111111111111111111", "positions_angstrom": [[7.612, 8.222, 12.155], [8.978, 5.129, 9.885], [4.817, 0.967, 10.354], [1.648, 9.165, 5.61], [3.771, 7.743, 5.233], [7.476, 1.032, 5.874], [1.531, 3.434, 15.259], [8.667, 5.42, 8.287], [7.475, 6.725, 14.693], [10.254, 0.684, 13.739], [6.039, 7.91, 12.19], [5.131, 8.196, 6.02], [0.908, 9.859, 15.854], [7.151, 5.95, 8.167], [3.136, 3.356, 7.176], [7.372, 1.231, 9.771], [9.757, 3.975, 6.264], [9.836, 5.324, 12.351], [4.71, 3.02, 7.148], [3.429, 2.961, 11.8], [1.922, 4.552, 9.199], [0.182, 9.459, 6.226], [2.316, 7.725, 5.929], [6.136, 0.165, 7.896], [9.752, 8.157, 5.889], [8.655, 4.036, 7.453], [6.038, 0.501, 6.336], [8.521, 7.246, 11.172], [9.465, 2.635, 5.459], [2.05, 5.88, 10.157], [4.958, 1.707, 6.21], [1.26, 6.576, 5.51], [10.224, 6.617, 6.074], [4.714, 1.959, 11.681], [0.607, 6.632, 10.318], [3.094, 4.301, 12.656], [4.71, 1.002, 12.932], [5.891, 5.716, 7.178], [1.317, 1.88, 8.477], [0.708, 3.971, 6.981], [5.858, 1.277, 9.142], [9.713, 6.178, 10.981], [0.189, 0.71, 8.636], [9.818, 6.382, 7.646], [6.013, 2.968, 11.649], [0.458, 9.828, 7.802], [9.933, 0.17, 5.511], [2.761, 7.281, 20.018], [9.016, 1.282, 6.227], [1.872, 4.055, 13.735], [6.062, 6.858, 6.004], [8.749, 1.675, 11.816], [9.345, 1.273, 7.848], [4.539, 5.926, 8.069], [4.276, 5.119, 13.373], [2.402, 7.455, 7.539], [10.02, 0.342, 10.065], [9.585, 5.311, 5.336], [8.808, 1.294, 13.423], [2.45, 5.362, 11.611], [4.741, 8.423, 7.59], [4.348, 2.127, 18.064], [0.396, 0.718, 15.259], [5.104, 2.772, 8.692], [8.505, 0.509, 10.686], [5.697, 9.625, 5.513], [1.774, 3.389, 8.046], [3.188, 7.057, 9.85], [5.662, 4.224, 6.578], [1.922, 7.286, 13.644], [3.788, 7.325, 8.346], [2.676, 4.046, 16.24], [4.47, 4.525, 23.328], [7.97, 9.777, 23.346], [6.22, 1.86, 22.231], [7.97, 0.745, 21.953], [4.253, 9.989, 17.911], [8.142, 5.084, 18.271], [6.221, 8.483, 23.715], [4.471, 3.272, 21.743], [7.974, 8.527, 21.76], [6.069, 7.292, 15.306], [8.396, 6.063, 15.868], [6.218, 5.672, 23.76], [6.216, 0.426, 23.767], [0.462, 6.476, 15.929], [2.789, 4.533, 19.46], [9.842, 1.053, 18.199], [4.336, 8.733, 19.666], [5.783, 0.696, 14.569], [6.268, 7.346, 20.166], [4.47, 0.744, 21.946], [4.955, 8.714, 16.422], [9.751, 6.469, 17.601], [4.469, 9.779, 23.342], [0.969, 0.746, 21.946], [0.97, 4.526, 23.333], [7.846, 3.318, 19.505], [4.472, 8.524, 21.759], [6.023, 0.789, 18.256], [7.968, 4.525, 23.331], [8.508, 2.835, 13.895], [2.72, 0.429, 23.764], [6.1, 9.803, 19.703], [2.79, 2.176, 20.182], [2.588, 9.828, 19.764], [2.721, 7.115, 22.24], [9.716, 3.233, 23.706], [6.21, 2.042, 20.084], [0.484, 5.048, 18.467], [6.392, 6.136, 18.604], [1.005, 8.572, 19.724], [9.723, 8.485, 23.716], [8.079, 8.94, 19.626], [4.782, 7.447, 18.088], [7.937, 7.69, 18.065], [7.97, 6.0, 21.948], [9.719, 1.863, 22.235], [9.331, 2.995, 17.999], [9.721, 7.116, 22.241], [2.722, 5.674, 23.761], [7.989, 0.263, 18.489], [9.708, 2.231, 20.137], [6.894, 2.68, 17.759], [9.612, 1.263, 16.149], [2.721, 3.233, 23.698], [0.965, 3.273, 21.749], [9.721, 0.428, 23.767], [2.72, 1.862, 22.229], [7.969, 3.273, 21.746], [9.688, 7.432, 20.073], [9.72, 5.673, 23.761], [0.971, 5.998, 21.947], [5.852, 2.538, 15.282], [0.97, 8.524, 21.759], [1.087, 3.331, 19.56], [0.97, 9.78, 23.342], [6.22, 7.116, 22.239], [6.219, 3.231, 23.7], [4.512, 3.482, 19.604], [6.253, 4.617, 19.946], [6.24, 10.351, 16.41], [4.471, 5.998, 21.942], [2.72, 8.486, 23.713], [4.87, 4.86, 17.818], [1.614, 1.819, 15.224], [10.045, 9.92, 19.438], [1.217, 1.816, 18.229], [0.554, 5.744, 14.038], [2.633, 6.009, 17.715], [7.72, 4.09, 12.177], [7.166, 5.388, 13.768], [7.582, 0.383, 13.863], [0.015, 3.956, 15.419], [4.589, 3.375, 16.514], [1.452, 8.098, 15.454], [4.53, 9.467, 14.598], [8.171, 7.852, 13.69], [4.077, 7.39, 13.498], [2.88, 0.88, 18.622], [3.325, 7.525, 15.918], [0.926, 7.711, 17.946], [8.018, 9.676, 11.451], [8.297, 3.535, 16.128]]}, "structure_after_r2SCAN": {"cell_angstrom": [10.5, 10.5, 29.0], "elements": "Si O O O O O Si Si Si O O Si O O O O Si O Si O O Si Si O O O Si O O Si O O Si Si O Si O Si O O Si Si Si O O O O O Si O O O O O O O O O Si O O O Si O Si O Si O O O Si O Hf Hf Hf O O O O O O O O O O O O Hf Hf Hf O O Hf Hf Hf O Hf Hf O Hf Hf O O O O O Hf O O O Hf Hf O Hf O O O Hf O Hf O O O O O O O O Hf O O O O O O Hf Hf Hf O Hf O O O O O O O O Mg Th Th O O O Mg Mg O O Th Mg O O O Th", "tags": "11100010111010010101100000010100011110001100100101010010101101101001010122221122211221111112112221212121112211112111221221111222221221212221112211111111111111111111", "positions_angstrom": [[7.776, 8.254, 12.245], [9.025, 5.179, 9.882], [4.928, 1.049, 10.434], [1.648, 9.165, 5.61], [3.771, 7.743, 5.233], [7.476, 1.032, 5.874], [2.096, 3.667, 15.362], [8.667, 5.42, 8.287], [7.565, 6.692, 14.73], [10.815, 0.883, 13.72], [6.193, 8.062, 12.262], [5.131, 8.196, 6.02], [1.452, 10.099, 15.941], [7.151, 5.95, 8.167], [3.136, 3.356, 7.176], [7.446, 1.168, 9.814], [9.757, 3.975, 6.264], [9.98, 5.408, 12.327], [4.71, 3.02, 7.148], [3.741, 3.051, 11.983], [1.929, 4.559, 9.176], [0.182, 9.459, 6.226], [2.316, 7.725, 5.929], [6.136, 0.165, 7.896], [9.752, 8.157, 5.889], [8.655, 4.036, 7.453], [6.038, 0.501, 6.336], [8.628, 7.331, 11.163], [9.465, 2.635, 5.459], [2.083, 5.875, 10.15], [4.958, 1.707, 6.21], [1.26, 6.576, 5.51], [10.224, 6.617, 6.074], [5.078, 2.176, 11.663], [0.671, 6.686, 10.26], [3.374, 4.498, 12.627], [5.552, 1.356, 12.937], [5.891, 5.716, 7.178], [1.317, 1.88, 8.477], [0.708, 3.971, 6.981], [5.923, 1.289, 9.171], [9.794, 6.247, 10.964], [0.189, 0.71, 8.636], [9.818, 6.382, 7.646], [6.239, 3.257, 11.257], [0.458, 9.828, 7.802], [9.933, 0.17, 5.511], [3.553, 7.405, 20.093], [9.016, 1.282, 6.227], [2.322, 4.314, 13.861], [6.062, 6.858, 6.004], [8.955, 1.701, 11.878], [9.345, 1.273, 7.848], [4.539, 5.926, 8.069], [4.55, 5.48, 13.073], [2.402, 7.455, 7.539], [10.074, 0.348, 10.076], [9.585, 5.311, 5.336], [9.309, 1.408, 13.492], [2.427, 5.29, 11.576], [4.741, 8.423, 7.59], [5.08, 2.239, 18.154], [0.955, 0.928, 15.253], [5.104, 2.772, 8.692], [8.596, 0.529, 10.775], [5.697, 9.625, 5.513], [1.774, 3.389, 8.046], [3.218, 7.053, 9.845], [5.662, 4.224, 6.578], [2.166, 7.414, 13.934], [3.788, 7.325, 8.346], [3.29, 4.224, 16.322], [5.26, 4.645, 23.414], [8.76, 9.898, 23.432], [7.01, 1.981, 22.317], [8.76, 0.866, 22.039], [4.926, 10.126, 18.061], [8.964, 5.238, 18.506], [7.012, 8.603, 23.801], [5.261, 3.392, 21.829], [8.764, 8.647, 21.846], [6.171, 7.407, 15.168], [8.156, 6.016, 16.087], [7.008, 5.792, 23.846], [7.007, 0.546, 23.853], [0.383, 6.825, 16.11], [3.593, 4.639, 19.628], [10.587, 1.206, 18.192], [5.144, 8.842, 19.765], [6.355, 0.838, 14.674], [6.987, 7.456, 20.222], [5.26, 0.865, 22.032], [5.394, 8.909, 16.481], [10.462, 6.647, 18.052], [5.26, 9.899, 23.428], [1.76, 0.866, 22.032], [1.76, 4.646, 23.419], [8.619, 3.428, 19.609], [5.263, 8.645, 21.845], [6.763, 0.912, 18.298], [8.759, 4.645, 23.417], [9.046, 2.952, 13.951], [3.51, 0.549, 23.85], [6.868, 9.952, 19.776], [3.562, 2.28, 20.278], [3.376, 9.963, 19.952], [3.512, 7.235, 22.326], [10.507, 3.353, 23.792], [6.978, 2.157, 20.178], [1.322, 5.174, 18.644], [7.162, 6.26, 18.618], [1.803, 8.767, 19.81], [10.513, 8.605, 23.802], [8.823, 9.131, 19.712], [5.543, 7.593, 18.117], [8.683, 7.852, 18.21], [8.761, 6.12, 22.034], [10.51, 1.984, 22.321], [10.017, 3.112, 18.063], [10.512, 7.236, 22.327], [3.512, 5.794, 23.847], [8.739, 0.423, 18.552], [10.5, 2.355, 20.213], [7.594, 2.83, 17.867], [10.198, 1.485, 16.159], [3.512, 3.354, 23.784], [1.756, 3.393, 21.835], [10.511, 0.548, 23.853], [3.51, 1.982, 22.315], [8.76, 3.393, 21.832], [10.502, 7.542, 20.116], [10.51, 5.794, 23.847], [1.762, 6.118, 22.033], [6.45, 2.651, 15.411], [1.761, 8.644, 21.845], [1.87, 3.436, 19.682], [1.76, 9.9, 23.428], [7.011, 7.236, 22.325], [7.009, 3.351, 23.786], [5.315, 3.586, 19.702], [7.015, 4.75, 19.995], [6.856, 10.418, 16.484], [5.262, 6.118, 22.028], [3.51, 8.606, 23.799], [5.58, 4.976, 17.904], [2.15, 2.054, 15.239], [10.808, 10.05, 19.464], [1.964, 1.941, 18.309], [0.833, 5.975, 14.289], [3.449, 6.143, 17.951], [7.993, 4.077, 12.223], [7.367, 5.381, 13.768], [8.183, 0.444, 14.058], [0.598, 4.243, 15.583], [5.174, 3.494, 16.612], [1.76, 8.227, 15.838], [4.919, 9.807, 14.738], [8.355, 7.797, 13.745], [4.303, 7.671, 13.642], [3.615, 1.008, 18.76], [3.722, 7.75, 16.117], [1.761, 7.837, 18.028], [8.174, 9.728, 11.604], [8.878, 3.708, 16.212]]}, "run_times": ["melt and quench of 2 cells with the learned potential PET-MAD, 64 runs (164 atoms): 2,047 to 6,307 s each on 4 vCPUs (AMD EPYC, Intel Xeon).", "r²SCAN relaxation, 128 runs (164 atoms): 174 to 1,179 s each on 16 vCPUs (AMD EPYC, Intel Xeon).", "HSE06 single point, 4 runs (164 atoms): 700 to 747 s each on 16 vCPUs (AMD EPYC)."]}